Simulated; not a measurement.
{"formula": "Li2AcUF8", "space_group": "I-4", "property": "orbital make-up of the electronic states", "method": {"name": "r²SCAN+U (U = 1 eV on uranium), with Löwdin's projections of the states", "program": "dft", "known_error": "We haven't tested it with a U on an f shell, and without a U another choice of orbitals often changes a share by 10 to 60% of itself, and typically moves a centre by 0.1 eV, or by 0.3 for an early metal's d and 0.7 for a metal's p."}, "notes": ["The DFT code projects the states on free atoms' orbitals, made orthogonal by Löwdin's method, and our own script averages over energy, so counts and shares are approximate.", "A shell's centre is the mean energy of the middle 80% of its filled states, over all its element's atoms, and its marks are the means around their 10% and 90% points. Its count includes its share of the bonds, so a formally empty shell has one too.", "What a shell has below the lowest energy that is counted, as in the 2s bands of N, O and F, is left out, so its count can be short.", "Energies are from the valence-band top, and states are counted down to −12 eV. A shell may have gaps between its marks, so its centre is a mean and needn't be a level. Weight in a distant band can pull a mark far out, and the centre too.", "The U lowers the filled states of the shell that it acts on and raises the empty ones, so these figures depend on its size.", "In reality the 5f states of U are much changed by spin–orbit coupling and by correlation, which are left out, so their figures are only a rough guide.", "The shares of the highest filled and the lowest empty state are means over any states that are degenerate with them. Those within 0.3 eV can differ, since a flatter band nearby can outweigh that state.", "The d shells of Ac and U are wide enough to take in part of the neighbours' states, so their weight in the filled states can be too high.", "The f shell of Ac is empty in the free atom, so its count is mixed in from other states, and its weight in the filled states depends much on the projection.", "The remaining notes are on the crystal's structure and ground state.", "The ground state's moments on uranium are the spins alone, without the orbital moments that spin–orbit coupling brings. The real moments on uranium, and their order, may be quite different, or they may vanish.", "In our tests on UO₂, CeO₂ and CeF₃, the gap in r²SCAN+U was about 1 to 3 eV too narrow (against the measured gaps in Chen and Kaltsoyannis, J. Phys. Chem. C 126, 11426, 2022; Lukens et al., Chemical Science, 2023; and Itoh et al., Journal of Luminescence, 2009).", "With spin–orbit coupling a gap in r²SCAN+U is usually too narrow, so it needn't be nearer the real one than the gap without.", "r²SCAN+U can choose the wrong magnetic order, or give one to a crystal that really has none."], "caution": "Some of these results are doubtful; see the notes after them.", "values": {"filled_shells": {"Ac 6d": {"electrons_per_atom": 0.8, "centre_eV": -7.42, "lower_mark_eV": -8.0, "upper_mark_eV": -6.6}, "Ac 5f": {"electrons_per_atom": 0.4, "centre_eV": -6.86, "lower_mark_eV": -7.7, "upper_mark_eV": -6.1}, "U 6d": {"electrons_per_atom": 0.9, "centre_eV": -7.45, "lower_mark_eV": -7.9, "upper_mark_eV": -6.5}, "U 5f": {"electrons_per_atom": 3.2, "centre_eV": -0.08, "lower_mark_eV": -3.0, "upper_mark_eV": 0.0}, "F 2p": {"electrons_per_atom": 5.5, "centre_eV": -6.73, "lower_mark_eV": -7.7, "upper_mark_eV": -5.9}}, "shares_within_0.3_eV_of_the_valence_band_top_percent": {"U 5f": 96, "F 2p": 3, "U 6d": 1}, "shares_within_0.3_eV_of_the_conduction_band_bottom_percent": {"U 5f": 22, "U 6d": 6, "F 2p": 2, "Ac 6d": 1, "Ac 5f": 1, "the rest": 68}, "shares_of_the_highest_filled_state_percent": {"U 5f": 96, "F 2p": 3, "the rest": 1}, "shares_of_the_lowest_empty_state_percent": {"U 5f": 10, "U 6d": 4, "Ac 6d": 2, "Ac 5f": 1, "the rest": 83}, "other_spins_edge_below_the_valence_band_top_eV": 5.7, "other_spins_edge_above_the_conduction_band_bottom_eV": 0.18, "top_and_bottom_have_opposite_spins": false}, "structure": {"cell": {"a": 5.345, "c": 11.914}, "sites": [["Li", "2a", 0, 0, 0], ["Li", "2c", 0, 0.5, 0.25], ["Ac", "2b", 0, 0, 0.5], ["U", "2d", 0, 0.5, 0.75], ["F", "8g", 0.1388, 0.2705, 0.9188], ["F", "8g", 0.1524, 0.7711, 0.3263]], "relaxed_in": "r²SCAN+U (U = 1 eV on uranium)", "starting_structure": "a calculated one from the Alexandria database"}, "ground_state": {"method": "r²SCAN+U", "program": "dft", "energy_above_hull_meV_per_atom": 62, "magnetic_order": "ferromagnetic", "kind_of_order_is_decided_in_this_method": false}, "notes_on_the_results": {"notes": ["The rest of the states lies in shells that aren't named, such as most elements' outer s, or in no orbital, as between the atoms. At the conduction-band bottom it is so large that the named shells are a poor description. Most metals' empty p shells aren't projected on, so their neighbours' counts and shares take in part of that weight.", "The remaining notes are on the crystal's structure and ground state.", "The magnetic order is undecided, since the lowest states are too close to rank with confidence.", "The gap depends on the order: in r²SCAN+U and on the same k-points, another state, with opposed spins and no net moment, has a gap that is 0.08 eV wider.", "An order of the f orbitals strains the crystal by up to 0.6% and shifts atoms by up to 0.04 Å, which is averaged out in the structure that is given.", "The electrons with a U may settle in several states, and this is the lowest that a search found in this cell."]}, "run_times": {"this_property": ["r²SCAN+U single point with density of states (12 atoms, 5×5×5 k-mesh, 12×12×12 k-mesh for the density of states, spin-polarised): 71 s on 16 vCPUs (AMD EPYC)."]}}